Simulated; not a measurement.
{"formula": "RhPtCuSn", "space_group": "F-43m", "property": "Mössbauer parameters", "of": {"nucleus": "119Sn"}, "method": {"name": "r²SCAN", "program": "dft", "known_error": "In our tests its isomer shifts missed 27 measured ones by 0.12 mm/s on average, and its splittings were typically a quarter off, and too large for tin(II)."}, "notes": ["The parameters are for atoms at rest. Velocities are for the γ ray of 23.87 keV.", "The isomer shift is against CaSnO₃ or SnO₂, from the density at the nucleus by a straight line that is fitted to the measured shifts of 27 sites. How well it ranks similar crystals hasn't been tested.", "The values leave out spin–orbit coupling."], "values": {"sites": {"Sn": {"isomer_shift_mm_per_s": 1.18, "quadrupole_splitting_mm_per_s": 0}}}, "structure": {"cell": {"a": 6.226}, "sites": [["Rh", "4a", 0, 0, 0], ["Pt", "4b", 0.5, 0.5, 0.5], ["Cu", "4c", 0.25, 0.25, 0.25], ["Sn", "4d", 0.75, 0.75, 0.75]], "relaxed_in": "r²SCAN", "starting_structure": "a calculated one from the Alexandria database"}, "ground_state": {"method": "r²SCAN", "program": "dft", "energy_above_hull_meV_per_atom": 53, "magnetic_order": "none"}, "notes_on_the_results": {"notes": ["By Löwdin's projections, Sn's valence shell holds 1.32 s and 2.85 p electrons. These counts move charge from anions to cations, so they compare only between sites with like neighbours, and to about 0.03 electron. In a few test crystals an s electron was worth about +3.6 mm/s of shift, and a p electron −0.4."]}, "run_times": {"this_property": ["r²SCAN single point with electric field gradients, 2 runs (4 atoms): 20 s (19×19×19 k-mesh) and 36 s (25×25×25 k-mesh) on 4 vCPUs (AMD EPYC).", "r²SCAN single point (4 atoms, 15×15×15 k-mesh): 14 s on 4 vCPUs (AMD EPYC).", "Together these used 4.7 vCPU-minutes."]}}